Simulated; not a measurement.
{"formula": "KYVCl6", "space_group": "P-31c", "property": "refractive index and optical absorption", "method": {"name": "r²SCAN+U+rVV10 by independent particles, moved to HSE06's gap, without excitons, local fields, phonons or spin–orbit coupling", "program": "dft", "known_error": "We have no test on magnets, and in our tests on 54 other crystals with direct gaps over 1.2 eV, it missed the refractive index measured below the gap by 3% on average."}, "notes": ["In a magnet one shift for all transitions is crude, and those within an ion's own shell, which colour many such crystals, are missing.", "The onsets share the error of HSE06's gap. In our tests on 44 magnetic insulators of 3d metals, HSE06 missed the measured gap, mostly an edge of absorption, by 0.7 eV on average, and was usually too wide.", "The remaining notes are on the crystal's structure and ground state.", "In our tests on five chlorides and bromides, the gap in r²SCAN with a U was up to 1.5 eV too narrow.", "r²SCAN+U+rVV10 can choose the wrong magnetic order, or give one to a crystal that really has none."], "caution": "The crystal's structure or ground state is in some doubt; see the notes after the results.", "structure": {"cell": {"a": 6.637, "c": 13.403}, "sites": [["K", "2b", 0, 0, 0], ["Y", "2c", "1/3", "2/3", 0.25], ["V", "2d", "2/3", "1/3", 0.25], ["Cl", "12i", 0.0155, 0.3733, 0.6407]], "relaxed_in": "r²SCAN+U+rVV10 (U = 1 eV on V)", "starting_structure": "a calculated one from the Alexandria database"}, "values": {"refractive_index_at_long_wavelengths": 1.69, "electronic_permittivity": 2.85, "refractive_index_at_589_nm": 1.71, "refractive_index_at_589_nm_by_polarisation": {"across c": 1.72, "along c": 1.69}, "birefringence_at_long_wavelengths": 0.025, "birefringence_at_589_nm": 0.029, "abbe_number": 40, "onset_of_direct_absorption_at_1_per_μm_eV": 4.33, "onset_above_band_gap_eV": 0.17, "onset_of_direct_absorption_at_10_per_μm_eV": 6.86, "direct_absorption_at_589_nm_per_μm": 0, "efficiency_of_an_ideal_solar_cell_0.5_μm_thick_by_direct_absorption_percent": 0.0}, "ground_state": {"method": "r²SCAN+U+rVV10", "program": "dft", "energy_above_hull_meV_per_atom": 27, "magnetic_order": "ferromagnetic", "kind_of_order_is_decided_in_this_method": false}, "notes_on_the_results": {"notes": ["Every transition is moved up by 0.99 eV, which makes the least direct gap 4.30 eV, as in HSE06. The band gap in HSE06 is 4.16 eV, and without a phonon or the flip of a spin nothing is absorbed between the two.", "The transition across r²SCAN+U+rVV10's least direct gap, at M, is weak: its Kane energy 2|p|²/m is 0.02 eV, as a mean over polarisations. That is summed over the 4 transitions within about 0.03 eV of the lowest. The first transition at that point whose mean Kane energy is 1 eV or more lies 2.66 eV higher.", "Some polarisation reaches 1 per μm at 4.32 eV, and at 4.43 eV all of them do, a spread of 0.10 eV. By axis, it is first reached at 4.32 eV across c and 4.43 eV along c.", "Up to 11 eV, the mean ε₂, smoothed by 0.1 eV, has peaks of 0.29 at 4.5 eV, 3.4 at 7.3 eV and 3.7 at 9.2 eV.", "The remaining notes are on the crystal's structure and ground state.", "The magnetic order is undecided, since the lowest states are too close to rank with confidence."]}, "run_times": {"this_property": ["HSE06 single point with band energies (18 atoms, 12 k-points, bands at 3 k-points, spin-polarised): 23 s on 16 vCPUs (AMD EPYC).", "r²SCAN+U+rVV10 single point with independent-particle optics (18 atoms, 108 k-points, 189 bands, k·p interpolation between the k-points, spin-polarised): 1.8 min on 16 vCPUs (Intel Xeon).", "r²SCAN+U+rVV10 single point with independent-particle optics (18 atoms, 108 k-points, 1 k-point for the optics, 59 empty bands, spin-polarised): 56 s on 16 vCPUs (Intel Xeon).", "Together these used 49 vCPU-minutes."]}}